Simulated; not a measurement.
{"formula": "RaNi2(AsO4)2", "space_group": "R-3", "property": "magnetic ground state among collinear orders", "method": {"name": "r²SCAN+U (U = 2.4 eV on Ni)", "program": "dft", "known_error": "On oxides and halides with a U in our tests, it told rightly whether a magnet has a net moment or is an antiferromagnet in 158 of 184, missed measured ordered moments by 0.3 μB on average, and gave an order to 10 of 11 that really have none."}, "notes": ["The moments are spins alone, and a site's is that within a sphere whose radius is about 0.4 of its atom's shortest bond.", "A label such as O2 counts that element's sites, in the structure's order.", "The values with spin–orbit coupling rest on a further run, with no atom moved and the spins started along c. All the others leave it out.", "Nearly all the compounds of Ra from which the hull is built are copies of like elements' compounds, so a missing competing phase is likelier than usual.", "In our tests on oxides of divalent Mn or Ni, the gap in r²SCAN with a U was mostly too narrow, by up to 1.8 eV."], "caution": "Some of these results are doubtful; see the notes after them.", "values": {"magnetic_order": "antiferromagnetic", "kind_of_order_is_decided_in_this_method": true, "net_moment_μB_per_formula_unit": 0.0, "site_moments_μB": {"Ni": [1.71, -1.71], "O2": [0.05, -0.05, 0.0]}, "with_spin_orbit": {"sizes_of_spin_moments_μB": {"Ni": 1.71}}, "without_it_on_the_same_k_points": {"sizes_of_spin_moments_μB": {"Ni": 1.71}}, "list_of_orders": [{"order": "the ground state's order (spins opposed in 1/3 of the Ni–Ni pairs at 2.87 Å and none at 8.22 Å)", "energy_meV_per_magnetic_atom": -4.5}, {"order": "spins opposed in 1/3 of the Ni–Ni pairs at 2.87 Å and all at 8.22 Å", "energy_meV_per_magnetic_atom": -4.5}, {"order": "spins opposed in all of the Ni–Ni pairs at 2.87 Å and all at 8.22 Å", "energy_meV_per_magnetic_atom": -2.6}, {"order": "spins opposed in all of the Ni–Ni pairs at 2.87 Å and none at 8.22 Å", "energy_meV_per_magnetic_atom": -2.6}, {"order": "parallel spins", "energy_meV_per_magnetic_atom": 0}]}, "structure": {"cell": {"a": 4.976, "c": 24.39}, "sites": [["Ra", "3a", 0, 0, 0], ["Ni", "6c", 0, 0, 0.1684], ["As", "6c", 0, 0, 0.4293], ["O", "6c", 0, 0, 0.361], ["O", "18f", -0.0023, 0.341, 0.7841]], "relaxed_in": "r²SCAN+U (U = 2.4 eV on Ni)", "starting_structure": "a guess, made by putting other elements into another crystal's structure, with its cell estimated from like compounds, by learned potentials and a fit to DFT's volumes"}, "ground_state": {"method": "r²SCAN+U", "program": "dft", "energy_above_hull_meV_per_atom": 0}, "notes_on_the_results": {"notes": ["By their coarse meshes of k-points, the list's energies can be several meV off.", "Spins are opposed in 1/3 of the Ni–Ni pairs at 2.87 Å. The spins form (101) layers 1.4 to 2.8 Å apart, two up and two down.", "This is the lowest state found from nine collinear starts. The list's distances and energies, per Ni, are from rougher runs with fewer k-points, on the structure relaxed from parallel spins. With the full k-points, and relaxed only where that promised a gain, this state lies 4.5 meV per Ni below parallel spins. Relaxing this order promised next to no gain, so its structure is the one to which the parallel start relaxed. The list leaves out further states, from 0.0 up."]}}